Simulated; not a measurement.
{"formula": "Dy(OH)2Br", "space_group": "P2_1/m", "property": "relaxed structure and formation energy", "method": {"name": "r²SCAN+rVV10", "program": "our DFT code", "known_error": "On layered crystals in our tests, it missed measured formation enthalpies by 0.08 eV per atom and volumes by 1.9% on average. Its competing phases and elements may have used any of our builds. Put on one zero, their energies agreed within 0.13 meV per atom in nine of ten, but about one magnetic run in fifty ended in another state."}, "notes": ["A learned potential took the relaxation's first steps, and DFT finished it. No distortion of lower symmetry was looked for, except any that an order of spins or orbitals brings, so the crystal may be unstable against one.", "The hull is built from a list of measured and predicted phases of these elements, in the same method. Most of those were relaxed by a learned potential and then loosely by DFT, which in a few left the potential's cell as it was.", "The formation energy leaves out zero-point energy, which matters with so much hydrogen.", "A label such as O1 counts that element's sites, in the structure's order.", "Our list of phases has no other structure of this formula, so none was compared.", "Dy is calculated as trivalent, with its 4f electrons held in the core, so their moment and levels are left out. Its PAW file is pslibrary's, regenerated with an added f projector that was set by agreement with VASP.", "Holding 4f in the core leaves false steps in formation energy from one lanthanide to the next. In our tests against measurement, and relative to La₂O₃, the sesquioxides in plain r²SCAN are bound too weakly by 0.4 eV for each Pr, 0.25 for Nd and 0.1 for Sm, and too strongly by up to 0.1 for Tb to Er and 0.2 for Tm. Gd's and Lu's, with 4f in the valence, are 0.15 and 0.2 too weak on that scale. The steps are smaller in alloys. The energy above the hull mostly cancels these steps. A frozen 4f shell overstates the lanthanides' contraction. In our r²SCAN tests against measured cells, insulators' volumes were typically 2% too large with Pr or Nd and 1 to 2% too small with Dy to Tm, against 0.5% too large with Y, La or Lu.", "The gap in r²SCAN+rVV10 is usually too narrow, but the 4f levels that are left out, above all Pr's and Tb's, can really lie inside a wide gap, and make the real one narrower still."], "values": {"formation_energy_eV_per_atom": -2.25, "energy_above_hull_meV_per_atom": 0, "band_gap_eV": 4.38, "gap_is_direct": true, "least_direct_gap_eV": 4.38, "density_g_per_cm3": 6.18, "volume_Å3_per_atom": 12.38, "magnetic_order_without_4f_moments": "none", "dimensions_of_bonding": 2, "is_polar": false, "nearest_neighbours_Å": {"O–H": 0.97, "Dy–O": 2.31, "H–Br": 2.58}, "neighbours": {"Dy": "6 O at 2.31 to 2.41 Å and 2 Br at 2.99 Å [1 more Br at 3.64 Å]", "O1": "1 H at 0.97 Å and 3 Dy (1 at 2.31 and 2 at 2.41 Å)", "O2": "1 H at 0.97 Å and 3 Dy (2 at 2.34 and 1 at 2.38 Å)", "H1": "1 O at 0.97 Å, facing 2 Br at 2.58 Å (O–H···Br 133°)", "H2": "1 O at 0.97 Å, facing 1 Br at 2.68 Å (O–H···Br 172°)", "Br": "2 H at 2.58 Å (bonded to other atoms) and 2 Dy at 2.99 Å (Dy–Br–Dy 76°)"}, "shortest_distances_of_other_pairs_Å": {"Dy–Dy": 3.67}, "lowest_mixture_of_other_formulas": [{"formula": "DyOBr", "space_group": "P4/nmm", "share_of_atoms": 0.417, "formation_energy_eV_per_atom": -3.31, "structure_is_by_analogy": true}, {"formula": "(H3O)Br·3H2O", "space_group": "P2_1", "share_of_atoms": 0.389, "formation_energy_eV_per_atom": -0.999, "structure_is_from": "the Materials Project"}, {"formula": "Dy(OH)3", "space_group": "P6_3/m", "share_of_atoms": 0.194, "formation_energy_eV_per_atom": -2.175, "structure_is_from": "the Materials Project"}], "energy_above_that_mixture_meV_per_atom": -59}, "structure": {"cell": {"a": 6.173, "b": 3.674, "c": 6.871, "beta": 107.56}, "sites": [["Dy", "2e", 0.2118, 0.25, 0.392], ["O", "2e", 0.0508, 0.25, 0.6551], ["O", "2e", 0.605, 0.25, 0.4179], ["H", "2e", 0.1503, 0.25, 0.7946], ["H", "2e", 0.6203, 0.25, 0.2816], ["Br", "2e", 0.7268, 0.25, 0.9309]], "relaxed_in": "r²SCAN+rVV10", "before_relaxation": {"source": "a calculated one, made by putting other elements into a structure from the Materials Project or the Crystallography Open Database and relaxing it with the learned potential PET-OMat", "space_group": "P2_1/m", "cell": {"a": 6.328, "b": 3.666, "c": 6.994, "beta": 104.56}, "sites": [["Dy", "2e", 0.2208, 0.25, 0.3984], ["O", "2e", 0.0402, 0.25, 0.6517], ["O", "2e", 0.6058, 0.25, 0.4141], ["H", "2e", 0.1253, 0.25, 0.7898], ["H", "2e", 0.6237, 0.25, 0.2789], ["Br", "2e", 0.7268, 0.25, 0.9277]]}}, "notes_on_the_results": {"notes": ["Through its 6 O and 2 Br, Dy shares faces with 2 Dy, and edges with 4 Dy.", "The strongest bonds, judged by their lengths, form layers, and the shortest contact between those is H–Br at 2.58 Å. Between atoms other than H it is O–Br at 3.32 Å.", "The formation energy is relative to hcp Dy (taken without spin, though weak 5d moments would lower that metal by about 20 meV per atom in r²SCAN with 4f frozen), O₂ molecules, H₂ molecules and solid Br₂.", "No moments survive from a start with parallel spins.", "The band gap is direct, at Γ."]}, "run_times": {"relaxation_and_ground_state": ["The learned potential PET-OMat, first guess at the structure, which DFT may not use (12 atoms): 10 s on 4 vCPUs (Intel Xeon).", "Our DFT code, r²SCAN+rVV10 single point (12 atoms, 60 k-points, spin-polarised): 10 s on 4 vCPUs (Intel Xeon).", "Our DFT code, r²SCAN+rVV10 relaxation, 2 runs (12 atoms): 9 s (60 k-points, 9 steps) and 9 s (240 k-points, 2 steps) on 16 vCPUs (Intel Xeon).", "Our DFT code, r²SCAN+rVV10 single point with band energies (12 atoms, 60 k-points, bands at 136 k-points): 6 s on 16 vCPUs (Intel Xeon).", "Our DFT code, r²SCAN+rVV10 single point with band energies (12 atoms, 60 k-points, bands at 11 k-points): 8 s on 4 vCPUs (Intel Xeon).", "Together these used 8.3 vCPU-minutes."]}}